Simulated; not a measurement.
{"formula": "Sr2LaNpP4", "space_group": "P2/m", "property": "magnetic ground state among collinear orders", "method": {"name": "r²SCAN+rVV10", "program": "dft", "known_error": "On compounds of Ce, Yb and the actinides in our tests, it told rightly whether a magnet has a net moment or is an antiferromagnet in 29 of 41, and gave moments to 30 of 43 that have no magnetic order."}, "notes": ["The moments are spins alone, and a site's is that within a sphere whose radius is about 0.4 of its atom's shortest bond.", "A label such as P1 counts that element's sites, in the structure's order.", "The values with spin–orbit coupling rest on a further run, with no atom moved and the spins started along c. All the others leave it out. A small change in an actinide's spin doesn't show that the coupling matters little.", "A partly filled 5f shell has several states in r²SCAN, and a calculation can end in one that is up to 0.1 eV per atom above the lowest, with another gap and another ranking of the magnetic orders. In our tests, r²SCAN's volumes for metals with moments on uranium, plutonium or americium ran from 6% too small to 15% too large.", "The moments on neptunium are the spins alone, without the orbital moment, which opposes the spin and is usually as large or larger. The real moments on neptunium, and their order, may be quite different, and in many such metals they vanish.", "DFT can miss strong correlation in the 5f bands of neptunium, so the real states at the Fermi level may be quite different.", "r²SCAN+rVV10 can give a metal moments that are too large, or that the real one lacks, and can choose the wrong order."], "caution": "Some of these results are doubtful; see the notes after them.", "structure": {"cell": {"a": 7.306, "b": 4.234, "c": 7.355, "beta": 109.22}, "sites": [["Sr", "1a", 0, 0, 0], ["Sr", "1e", 0.5, 0.5, 0], ["La", "1f", 0, 0.5, 0.5], ["Np", "1g", 0.5, 0, 0.5], ["P", "2m", 0.2633, 0, 0.7225], ["P", "2n", 0.2776, 0.5, 0.2841]], "relaxed_in": "r²SCAN+rVV10", "starting_structure": "a calculated one from the Alexandria database"}, "values": {"magnetic_order": "antiferromagnetic", "kind_of_order_is_decided_in_this_method": true, "net_moment_μB_per_formula_unit": 0.0, "site_moments_μB": {"Np": [2.83, -2.83], "P1": [0.14, -0.14], "P2": [0.17, -0.17]}, "with_spin_orbit": {"sizes_of_spin_moments_μB": {"Np": 2.61, "P": 0.14}}, "without_it_on_the_same_k_points": {"sizes_of_spin_moments_μB": {"Np": 2.83, "P": 0.16}}, "list_of_orders": [{"order": "the ground state's order (spins opposed in none of the Np–Np pairs at 4.23 Å, none at 7.31 Å and all at 7.36 Å)", "energy_meV_per_magnetic_atom": -10.1}, {"order": "spins opposed in none of the Np–Np pairs at 4.23 Å, all at 7.31 Å and none at 7.36 Å", "energy_meV_per_magnetic_atom": -2.7}, {"order": "spins opposed in none of the Np–Np pairs at 4.23 Å, half at 7.31 Å and none at 7.36 Å", "energy_meV_per_magnetic_atom": -2.5}, {"order": "spins opposed in none of the Np–Np pairs at 4.23 Å, all at 7.31 Å and all at 7.36 Å", "energy_meV_per_magnetic_atom": -2.3}, {"order": "parallel spins", "energy_meV_per_magnetic_atom": 0}, {"order": "spins opposed in all of the Np–Np pairs at 4.23 Å, all at 7.31 Å and none at 7.36 Å", "energy_meV_per_magnetic_atom": 78}]}, "ground_state": {"method": "r²SCAN+rVV10", "program": "dft", "energy_above_hull_meV_per_atom": 68}, "notes_on_the_results": {"notes": ["By their coarse meshes of k-points, the list's energies can be several meV off.", "Spins are parallel out to 7.31 Å, and opposed in all of the Np–Np pairs at 7.36 Å and in none at 8.44 Å. The spins form alternating (001) layers, 6.9 Å apart.", "This is the lowest state found from 11 collinear starts. The list's distances and energies, per Np, are from rougher runs with fewer k-points, on the structure relaxed from parallel spins. With the full k-points, and relaxed only where that promised a gain, this state lies 11.0 meV per Np below parallel spins. Relaxing this order promised next to no gain, so its structure is the one to which the parallel start relaxed. The list leaves out further states, from −1.2 up."]}}